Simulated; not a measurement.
{"formula": "RbZn2(BO3)Cl2", "space_group": "R32", "property": "Pockels effect", "method": {"name": "r²SCAN perturbation theory for χ⁽²⁾, the Raman tensors, the Born charges and the vibrations at Γ, in a clamped cell at 0 K and at low optical frequency", "program": "The DFT code, with our own scripts for combining those by Veithen, Gonze and Ghosez's formula", "known_error": "In our tests on ten bulk crystals with gaps over 1.5 eV in r²SCAN, a main entry was typically 16% from the measured one and 0.6 to 1.3 times it, but three or four times off against films of AlN and GaN, and other entries were rougher."}, "notes": ["r is in Voigt's notation, with x along a and z along c. Symmetry gives the entries that aren't listed, and all change sign in the inverted crystal.", "Each largest value is over all polarisations of the light and directions of the field. The field's sense, which isn't given, is the one that makes r positive, and its parts' signs follow that.", "A field E changes the refractive index n by −n³rE/2.", "A direction in square brackets is a lattice vector's.", "r²SCAN can make the gap of an oxide of Zn far too narrow and the electrons' response too large, as in our tests it made ZnO's d₃₃ three times what Zu et al. (arXiv:2304.14532) measured.", "The remaining notes are on the crystal's structure and ground state.", "The gap in r²SCAN is typically 20 to 30% too narrow, by our tests."], "values": {"largest_r_pm_per_V": 0.53, "largest_n3r_pm_per_V": 1.98, "largest_n3r_over_the_permittivity_along_the_field_pm_per_V": 0.44, "of_the_largest_r": {"light_polarised": "at θ = 81° from z and φ = −30° from x", "field": "along [110]", "electrons_part_pm_per_V": 0.41, "ions_part_pm_per_V": 0.12, "clamped_permittivity_along_the_field": 4.5, "vibrations_that_give_most": [{"frequency_cm-1": 113, "part_pm_per_V": 0.08, "kinetic_energy": "63% on Cl and 34% on Rb"}, {"frequency_cm-1": 38, "part_pm_per_V": 0.03, "kinetic_energy": "37% on Rb, 27% on Zn, 17% on Cl and 15% on O"}, {"frequency_cm-1": 163, "part_pm_per_V": 0.03, "kinetic_energy": "56% on O and 33% on Zn"}]}, "r_pm_per_V": {"r11": 0.52, "r41": -0.08}, "electrons_parts_pm_per_V": {"r11": 0.42, "r41": 0.0}, "ions_parts_pm_per_V": {"r11": 0.1, "r41": -0.08}, "refractive_indices_for_light_polarised": {"across c": 1.548, "along c": 1.544}}, "structure": {"cell": {"a": 4.972, "c": 27.379}, "sites": [["Rb", "3a", 0, 0, 0], ["Zn", "6c", 0, 0, 0.1926], ["B", "3b", 0, 0, 0.5], ["O", "9e", 0.7236, 0, 0.5], ["Cl", "6c", 0, 0, 0.275]], "relaxed_in": "r²SCAN", "starting_structure": "a calculated one from the Open Quantum Materials Database"}, "ground_state": {"method": "r²SCAN", "program": "dft", "energy_above_hull_meV_per_atom": 0, "magnetic_order": "none"}, "notes_on_the_results": {"notes": ["The electrons' response keeps r²SCAN's own gap, which is about 4.5 eV on its k-mesh, though a mesh can miss the band edges. The cell is clamped, as above its acoustic resonances, so the part that a piezoelectric strain adds is left out.", "The product n³r is largest for about the same light and field as r.", "The ratio of n³r to the clamped permittivity along the field is largest for about the same light and field as r."]}, "run_times": {"this_property": ["r²SCAN DFPT Raman tensors and χ⁽²⁾ with their ground state (9 atoms, 4×4×4 k-mesh, further k-points of its own for the field's response): 33 s on 16 vCPUs (AMD EPYC).", "r²SCAN DFPT Γ-point phonons, permittivity and Born charges with their ground state (9 atoms, 49 k-points, further k-points of its own for the field's response): 23 s on 16 vCPUs (AMD EPYC).", "Together these used 15 vCPU-minutes."]}}